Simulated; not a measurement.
{"formula": "Cu2MgSe2", "space_group": "Pnnm", "property": "orbital make-up of the electronic states", "method": {"name": "r²SCAN, with Löwdin's projections of the states", "program": "our DFT code", "known_error": "In our tests on 61 crystals, our DFT code and VASP agreed within 0.05 eV on a centre and 1 point on a share nine times in ten, but another choice of orbitals often changes a share by 10 to 60% of itself, and typically moves a centre by 0.1 eV, or by 0.3 for an early metal's d and 0.7 for a metal's p."}, "notes": ["Our DFT code projects the states on free atoms' orbitals, made orthogonal by Löwdin's method, and our own script averages over energy, so counts and shares are approximate.", "A shell's centre is the mean energy of the middle 80% of its filled states, over all its element's atoms, and its marks are the means around their 10% and 90% points. Its count includes its share of the bonds, so a formally empty shell has one too.", "Energies are from the valence-band top, and states are counted down to −12 eV, or −17 for Se 4p. A shell may have gaps between its marks, so its centre is a mean and needn't be a level. Weight in a distant band can pull a mark far out, and the centre too.", "The shares of the highest filled and the lowest empty state are means over any states that are degenerate with them. Those within 0.3 eV can differ, since a flatter band nearby can outweigh that state.", "These states are calculated without spin–orbit coupling, which would split Se 4p.", "The remaining notes are on the crystal's structure and ground state.", "r²SCAN puts Cu's and Ag's filled d levels too high, so such a compound's gap is typically 0.6 to 1.1 eV too narrow, and can close."], "caution": "Some of these results are doubtful; see the notes after them.", "values": {"filled_shells": {"Cu 3d": {"electrons_per_atom": 9.8, "centre_eV": -2.35, "lower_mark_eV": -4.1, "upper_mark_eV": -1.2}, "Se 4p": {"electrons_per_atom": 5.1, "centre_eV": -4.05, "lower_mark_eV": -6.1, "upper_mark_eV": -0.9}}, "shares_within_0.3_eV_of_the_valence_band_top_percent": {"Se 4p": 54, "Cu 3d": 44, "the rest": 3}, "shares_within_0.3_eV_of_the_conduction_band_bottom_percent": {"Se 4p": 9, "Cu 3d": 2, "the rest": 89}, "shares_of_the_highest_filled_state_percent": {"Se 4p": 55, "Cu 3d": 42, "the rest": 3}, "shares_of_the_lowest_empty_state_percent": {"Cu 3d": 1, "the rest": 99}}, "structure": {"cell": {"a": 6.532, "b": 7.006, "c": 3.952}, "sites": [["Cu", "4g", 0.1183, 0.363, 0], ["Mg", "2a", 0, 0, 0], ["Se", "4g", 0.2654, 0.6831, 0]], "relaxed_in": "r²SCAN", "starting_structure": "a calculated one from the Alexandria database"}, "ground_state": {"method": "r²SCAN", "program": "our DFT code", "energy_above_hull_meV_per_atom": 79, "magnetic_order": "none"}, "notes_on_the_results": {"notes": ["At the conduction-band bottom the band is so light that few k-points lie near it, so the shares within 0.3 eV of it may be off by 10 points.", "The rest of the states lies in shells that aren't named, such as most elements' outer s, or in no orbital, as between the atoms. At the conduction-band bottom it is so large that the named shells are a poor description. Most metals' empty p shells aren't projected on, so their neighbours' counts and shares take in part of that weight."]}, "run_times": {"this_property": ["Our DFT code, r²SCAN single point with density of states (10 atoms, 160 k-points, 1,008-point k-mesh for the density of states): 24 s on 16 vCPUs (AMD EPYC)."]}}